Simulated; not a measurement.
{"formula": "Sr3Ga2As4", "space_group": "C2/c", "property": "Seebeck coefficient against doping and temperature", "of": {"carriers": "holes"}, "method": {"name": "Boltzmann equation at a constant relaxation time, on HSE06's bands with spin–orbit coupling, as our own script fitted them to its levels and r²SCAN's", "program": "The DFT code and BoltzTraP2 26.3.1", "known_error": "In our only tests with gaps over 1 eV in r²SCAN, on three oxides and TiCoSb, whose gaps reach 2.2 eV, it fell short of all 14 measured coefficients, typically by a third."}, "notes": ["BoltzTraP2 interpolated the bands from 302 k-points that symmetry leaves distinct, and misses further points near the edges by about 1 meV.", "Each mass is that of one parabolic band with as many holes and the same conductivity or Seebeck coefficient.", "The values without an axis are for grains of all orientations side by side. In so low a symmetry the axes are the conductivity's principal ones, which are found anew at each doping and temperature.", "While one sign of carrier conducts, the coefficient depends on how the relaxation time changes with energy, and not on its length. The second set of values has scattering in proportion to the density of states, which in doped crystals missed measurements by more, nearly always falling short, and sometimes had the wrong sign.", "The highest power factor is sought among the dopings of 10¹⁷ to 10²¹ per cm³ that give the coefficient the carriers' own sign, and leave the Fermi level within 0.5 eV of the gap.", "Doping only moves the Fermi level in the static crystal's bands, which is crude at 10²¹ per cm³. Phonon drag and polarons are left out, and whether the crystal can be so doped or so heated isn't calculated."], "caution": "Some of these results are doubtful; see the notes after them.", "structure": {"cell": {"a": 13.494, "b": 10.486, "c": 6.786, "beta": 90.34}, "sites": [["Sr", "4e", 0, 0.1003, 0.25], ["Sr", "8f", 0.1231, 0.3727, 0.9656], ["Ga", "8f", 0.2037, 0.1206, 0.583], ["As", "8f", 0.1169, 0.3249, 0.477], ["As", "8f", 0.1563, 0.0848, 0.9282]], "relaxed_in": "r²SCAN+rVV10", "starting_structure": "a calculated one from the Materials Project"}, "values": {"net_doping_per_cm3": [1e+18, 1e+19, 1e+20, 1e+21], "seebeck_coefficient_microvolt_per_K": {"300 K": [354, 172, 56, null], "600 K": [456, 264, 109, null], "900 K": [522, 327, 156, 61]}, "seebeck_coefficient_with_scattering_by_density_of_states_microvolt_per_K": {"300 K": [290, 115, 17, null], "600 K": [385, 195, 46, null], "900 K": [444, 249, 78, -17]}, "seebeck_coefficient_by_axis_microvolt_per_K": {"best conducting": {"300 K": [351, 168, 50, null], "600 K": [448, 256, 98, null], "900 K": [510, 315, 143, 56]}, "second": {"300 K": [358, 177, 66, null], "600 K": [472, 280, 125, null], "900 K": [541, 346, 173, 70]}, "third": {"300 K": [361, 180, 63, null], "600 K": [467, 275, 122, null], "900 K": [538, 344, 174, 60]}}, "conductivity_over_relaxation_time_1e18_per_ohm_m_s": {"300 K": [0.09, 0.85, 6.2, null], "600 K": [0.074, 0.71, 5.7, null], "900 K": [0.061, 0.6, 5.1, 26]}, "conductivity_over_relaxation_time_by_axis_1e18_per_ohm_m_s": {"best conducting": {"300 K": [0.17, 1.6, 11, null], "600 K": [0.14, 1.3, 9.8, null], "900 K": [0.11, 1.1, 8.5, 37]}, "second": {"300 K": [0.048, 0.46, 3.9, null], "600 K": [0.043, 0.42, 3.8, null], "900 K": [0.038, 0.38, 3.5, 21]}, "third": {"300 K": [0.048, 0.46, 3.7, null], "600 K": [0.042, 0.41, 3.5, null], "900 K": [0.037, 0.36, 3.3, 21]}}, "undoped_seebeck_coefficient_microvolt_per_K": {"900 K": 183}, "undoped_seebeck_coefficient_with_scattering_by_density_of_states_microvolt_per_K": {"900 K": 509}, "undoped_seebeck_coefficient_by_axis_microvolt_per_K": {"best conducting": {"900 K": 502}, "second": {"900 K": -207}, "third": {"900 K": 68}}, "undoped_conductivity_over_relaxation_time_1e18_per_ohm_m_s": {"900 K": 0.0015}, "undoped_conductivity_over_relaxation_time_by_axis_1e18_per_ohm_m_s": {"best conducting": {"900 K": 0.002}, "second": {"900 K": 0.0014}, "third": {"900 K": 0.00097}}, "undoped_carriers_of_each_sign_per_cm3": {"900 K": 1.5e+16}, "fermi_level_below_the_valence_band_top_eV": {"300 K": [-0.04, 0.03, 0.18, null], "600 K": [-0.15, -0.02, 0.16, null], "900 K": [-0.28, -0.1, 0.12, 0.49]}, "conductivity_mass_in_electron_masses": {"300 K": [0.31, 0.33, 0.46, null], "600 K": [0.38, 0.39, 0.49, null], "900 K": [0.46, 0.47, 0.56, 1.1]}, "seebeck_mass_in_electron_masses": {"300 K": [0.34, 0.35, 0.41, null], "600 K": [0.37, 0.38, 0.43, null], "900 K": [0.42, 0.42, 0.47, 0.69]}, "highest_power_factor_over_relaxation_time_1e10_W_per_m_K2_s": {"300 K": 2.6, "600 K": 7.0, "900 K": 13}, "doping_at_that_power_factor_per_cm3": {"300 K": 2e+19, "600 K": 6e+19, "900 K": 1e+20}, "seebeck_coefficient_at_that_power_factor_microvolt_per_K": {"300 K": 137, "600 K": 138, "900 K": 134}, "gap_of_these_bands_eV": 1.31}, "ground_state": {"method": "r²SCAN+rVV10", "program": "dft", "energy_above_hull_meV_per_atom": 0, "magnetic_order": "none"}, "notes_on_the_results": {"notes": ["The bands are r²SCAN's, corrected by a fit to HSE06's own levels at 47 k-points. Near the edges the fit misses a point that is left out of it by about 9 meV, on average.", "The bands have a gap of 1.31 eV, against a gap of 1.06 eV in r²SCAN with spin–orbit coupling.", "Within 0.3 eV of their top, the valence bands have maxima at Γ (one valley). Near the conduction band's bottom the fit misses one of HSE06's own levels by 33 meV.", "The undoped values hang on the gap, and the coefficient above all on the assumption that electrons and holes have the same relaxation time. At 900 K they hold only for a perfect crystal, since a real one's defects can outnumber so few carriers. At 300 and 600 K the gap is too wide for the sums to give them.", "A null Seebeck coefficient at one doping is where the Fermi level would lie over 0.5 eV beyond the gap, which wasn't calculated.", "The remaining notes are on the crystal's structure and ground state.", "At its size, the gap in r²SCAN+rVV10 is typically 20 to 40% too narrow, by our tests, and can be under half the real one."]}, "run_times": {"this_property": ["r²SCAN single point (18 atoms, 24 k-points): 7 s on 4 vCPUs (AMD EPYC).", "r²SCAN single point (18 atoms, 90 k-points): 10 s on 16 vCPUs (AMD EPYC).", "r²SCAN single point with band energies (18 atoms, 24 k-points, bands at 65 k-points): 19 s on 16 vCPUs (AMD EPYC).", "r²SCAN single point with band energies, 4 runs (18 atoms, 24 k-points, bands at 15 k-points): 13 to 14 s each on 4 vCPUs (AMD EPYC), summing to 53 s.", "r²SCAN+SOC single point with band energies, 9 runs (18 atoms, 24 k-points): from 15 s (bands at 3 k-points) to 77 s (bands at 63 k-points) on 16 vCPUs (AMD EPYC), summing to 7.7 min.", "Gaussian-process model of a hybrid's correction to the bands, 4 runs: 1 to 3 s each on 4 vCPUs (AMD EPYC), summing to 8 s.", "HSE06+SOC single point with band energies, 6 runs (18 atoms, 8 k-points, light settings): from 88 s (bands at 6 k-points) to 2.1 min (bands at 9 k-points) on 32 vCPUs (AMD EPYC), summing to 10 min.", "BoltzTraP2, band interpolation and Boltzmann transport (18 atoms, 11 bands, 302 irreducible k-points): 9 s on 4 vCPUs (AMD EPYC).", "BoltzTraP2, band interpolation and search for valleys (18 atoms, 11 bands, 302 irreducible k-points): 6 s on 4 vCPUs (AMD EPYC).", "Together these used 7.8 vCPU-hours."]}}